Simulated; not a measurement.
{"formula": "Bi4V2O11", "space_group": "P2_1/c", "property": "relaxed structure and formation energy", "method": {"name": "r²SCAN", "program": "dft", "known_error": "On oxides and halides in our tests, it missed measured formation enthalpies by 0.07 eV per atom and volumes by 1% on average. Its competing phases and elements may have used any of our builds. Put on one zero, their energies agreed within 0.13 meV per atom in nine of ten, but about one magnetic run in fifty ended in another state."}, "notes": ["A learned potential took the relaxation's first steps, and DFT finished it. No distortion of lower symmetry was looked for, except any that an order of spins or orbitals brings, so the crystal may be unstable against one.", "The values with spin–orbit coupling rest on a further run, with no atom moved. All the others leave it out. In our tests on four compounds of Pb, formation energies lay 0.12 eV per atom below measured enthalpies on average without the coupling, and 0.03 below with it.", "The hull is built from a list of measured and predicted phases of these elements, in the same method. Most of those were relaxed by a learned potential and then loosely by DFT, which in a few left the potential's cell as it was.", "In our tests the cohesive energies of 22 transition metals missed by 0.4 eV per atom on average, and a compound carries its elements' errors in proportion.", "Without spin–orbit coupling, which lowers free atoms of Tl, Pb, Bi and Po, the cohesive energy is too high.", "A label such as Bi1 counts that element's sites, in the structure's order.", "The formation energy is relative to rhombohedral Bi, bcc V and O₂ molecules."], "caution": "Some of these results are doubtful; see the notes after them.", "values": {"formation_energy_eV_per_atom": -1.881, "energy_above_hull_meV_per_atom": 6, "cohesive_energy_eV_per_atom": 4.81, "band_gap_eV": 2.67, "gap_is_direct": false, "least_direct_gap_eV": 2.7, "density_g_per_cm3": 7.53, "volume_Å3_per_atom": 14.45, "magnetic_order": "none", "formation_energy_with_spin_orbit_eV_per_atom": -1.766, "band_gap_with_spin_orbit_eV": 2.61, "least_direct_gap_with_spin_orbit_eV": 2.63, "dimensions_of_bonding": 3, "is_polar": false, "nearest_neighbours_Å": {"V–O": 1.66, "Bi–O": 2.18}, "neighbours": {"Bi1 and Bi2": "7 O at 2.18 to 2.87 Å [more O from 3.30 Å]", "V": "4 O at 1.66 to 1.79 Å [VO₄ tetrahedron, angles 102 to 119°]", "O1": "2 V at 1.79 Å (180° apart)", "O2": "1 V at 1.66 Å and 2 Bi at 2.57 and 2.83 Å", "O3": "1 V at 1.70 Å and 2 Bi at 2.42 and 2.50 Å", "O4": "1 V at 1.72 Å and 2 Bi at 2.36 and 2.87 Å", "O5 and O6": "4 Bi at 2.18 to 2.58 Å"}, "shortest_distances_of_other_pairs_Å": {"V–V": 3.58, "Bi–V": 3.66, "Bi–Bi": 3.68}, "lowest_mixture_of_other_formulas": [{"formula": "BiVO4", "space_group": "I4_1/a", "share_of_atoms": 0.642, "formation_energy_eV_per_atom": -2.116, "structure_is_from": "the Materials Project"}, {"formula": "Bi24V2O41", "space_group": "P222", "share_of_atoms": 0.358, "formation_energy_eV_per_atom": -1.446, "structure_is_from": "the Materials Project"}], "energy_above_that_mixture_meV_per_atom": -4}, "structure": {"cell": {"a": 8.013, "b": 11.342, "c": 5.7, "beta": 108.52}, "sites": [["Bi", "4e", 0.3385, 0.1267, 0.4811], ["Bi", "4e", 0.3391, 0.6256, 0.3879], ["V", "4e", 0.0184, 0.614, 0.7244], ["O", "2a", 0, 0, 0], ["O", "4e", 0.1136, 0.7256, 0.6288], ["O", "4e", 0.1632, 0.5551, 0.9837], ["O", "4e", 0.1885, 0.1523, 0.7741], ["O", "4e", 0.4946, 0.5059, 0.7468], ["O", "4e", 0.5076, 0.2465, 0.259]], "relaxed_in": "r²SCAN", "before_relaxation": {"source": "a calculated one from the Alexandria database", "space_group": "P2_1/c", "cell": {"a": 8.195, "b": 11.492, "c": 5.718, "beta": 107.69}, "sites": [["Bi", "4e", 0.3363, 0.1269, 0.4849], ["Bi", "4e", 0.3465, 0.6285, 0.3956], ["V", "4e", 0.0273, 0.6133, 0.7318], ["O", "2a", 0, 0, 0], ["O", "4e", 0.14, 0.7181, 0.6376], ["O", "4e", 0.1615, 0.5513, 0.9967], ["O", "4e", 0.1718, 0.1651, 0.7633], ["O", "4e", 0.4905, 0.5081, 0.7427], ["O", "4e", 0.4976, 0.2449, 0.2698]]}}, "notes_on_the_results": {"notes": ["Through its 7 O, each Bi shares edges with 7 Bi, and corners with 1 Bi and 3 V. Through its 4 O, V shares corners with 6 Bi and 1 V (V–O–V 180°).", "Such an estimate is often off by about 10 meV per atom. The estimate rests on a structure that a learned potential relaxed, and DFT didn't.", "Another structure of this formula, one from Alexandria in space group P-1, lies 6 meV per atom above the crystal.", "No moments survive from a start with parallel spins.", "The band gap is indirect, from a point near k = (0, 0.11, 0.42) to Γ. The least direct gap lies at Γ. Here k is in the reciprocal axes of the conventional cell.", "Without spin–orbit coupling, a wide gap in r²SCAN of an oxide of Bi is typically within about 10% of the measured edge of absorption."]}, "run_times": {"relaxation_and_ground_state": ["The learned potential PET-OMat, first guess at the structure, which DFT may not use (34 atoms): 16 s on 4 vCPUs (AMD EPYC).", "r²SCAN single point, 2 runs (34 atoms): 16 s (24 k-points, spin-polarised) and 20 s (90 k-points) on 16 vCPUs (AMD EPYC).", "r²SCAN single point (34 atoms, 12 k-points): 19 s on 4 vCPUs (AMD EPYC).", "r²SCAN relaxation (34 atoms, 24 k-points, 9 steps): 27 s on 16 vCPUs (AMD EPYC).", "r²SCAN single point with band energies, 2 runs (34 atoms, 24 k-points): 15 s (bands at 22 k-points) and 26 s (bands at 78 k-points) on 16 vCPUs (AMD EPYC).", "r²SCAN+SOC single point with band energies (34 atoms, 12 k-points, bands at 13 k-points): 26 s on 16 vCPUs (AMD EPYC).", "Together these used 37 vCPU-minutes."]}}